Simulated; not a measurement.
{"formula": "Yb2(C3H2O6)3·6H2O", "space_group": "R32", "property": "effective masses", "method": {"name": "r²SCAN+rVV10 without spin–orbit coupling or phonons, as the bare bands' conductivity masses, averaged over each edge's carriers at 300 K", "program": "The DFT code and BoltzTraP2 26.3.1"}, "notes": ["A carrier's mass is the harmonic mean over directions.", "The distance to the next band is the least at one k-point, among the states within 0.1 eV of the edge.", "The masses are averaged over magnetic domains.", "A density-of-states mass is that of one band with both spins which would hold as many carriers.", "Spin–orbit coupling on its heavy atoms can change the masses markedly.", "The moments are held in their order, which a real crystal may have lost at 300 K. Another order, even of nearly the same energy, can halve or double a heavy mass.", "Values are capped at 50 mₑ. A heavier mass is only rough, and the interpolation's noise can make it far too light.", "Coordinates of k are in the reciprocal axes of the conventional cell.", "The remaining notes are on the crystal's structure and ground state.", "r²SCAN binds trivalent Yb too weakly, by about 0.6 eV for each Yb atom beyond its usual error, and divalent YbCl₂ by 0.4, in our tests against measurement. It also puts Yb's filled 4f levels too high, which narrows the gap of a compound of divalent Yb or closes it.", "Beside the open 4f shell of trivalent Ce, Eu or Yb, the gap in r²SCAN+rVV10 usually opens at the 4f levels, and was 4 to 8 times too narrow in our tests on five oxides.", "r²SCAN+rVV10 can choose the wrong magnetic order, or give one to a crystal that really has none."], "caution": "Some of these results are doubtful; see the notes after them.", "values": {"electron_mass_mₑ": "over 50", "electron_masses_by_direction_mₑ": {"in the ab plane": "over 50", "along c": "over 50"}, "electron_density_of_states_mass_mₑ": 19, "effective_density_of_conduction_states_at_300_K_per_cm3": 2e+21, "conduction_bottom_at": "zone-boundary point k = (0, 0.5, 1)", "distance_to_the_next_conduction_band_of_its_spin_eV": 0.0, "distance_to_the_conduction_bottom_of_the_other_spin_eV": 3.87, "hole_mass_mₑ": 3.3, "hole_masses_by_direction_mₑ": {"in the ab plane": 3.9, "along c": 2.4}, "hole_density_of_states_mass_mₑ": 2.7, "effective_density_of_valence_states_at_300_K_per_cm3": 1.1e+20, "valence_top_at": "zone-boundary point k = (0, 0, 1.5)", "distance_to_the_next_valence_band_of_its_spin_eV": 0.02, "distance_to_the_valence_top_of_the_other_spin_eV": 0.02}, "structure": {"cell": {"a": 9.512, "c": 20.134}, "sites": [["Yb", "6c", 0, 0, 0.2339], ["H", "18f", 0.0308, 0.1937, 0.6437], ["H", "18f", 0.0839, 0.241, 0.8674], ["H", "18f", 0.0712, 0.5109, 0.7945], ["C", "9d", 0.534, 0, 0], ["C", "18f", 0.0201, 0.6419, 0.0613], ["O", "18f", 0.0161, 0.1809, 0.1551], ["O", "18f", 0.0397, 0.7722, 0.7616], ["O", "18f", 0.0517, 0.1961, 0.3195], ["O", "18f", 0.0581, 0.5688, 0.2618]], "relaxed_in": "r²SCAN+rVV10", "starting_structure": "a measured one from the Crystallography Open Database"}, "ground_state": {"method": "r²SCAN+rVV10", "program": "dft", "energy_above_hull_meV_per_atom": 62, "magnetic_order": "ferromagnetic", "kind_of_order_is_decided_in_this_method": false}, "notes_on_the_results": {"notes": ["Electrons, whose edge lies at the zone-boundary point k = (0, 0.5, 1): 580 mₑ in the ab plane and 940 along c, with a harmonic mean of 660. Their density-of-states mass, that of one band with both spins which would hold as many carriers as all their valleys do, is 18.6 mₑ. At the edge's own wavevector, the next band of its spin lies 0.03 eV higher. Among the states within 0.1 eV of the edge, that vertical distance falls to zero. The other spin's edge lies about 3.87 eV higher.", "HSE06 puts the conduction bottom at zone-boundary point k = (0, 0, 1.5), so the electrons' masses may differ from these.", "The gap of these bands, 0.60 eV, is well under HSE06's, 4.22, so their edges may be other states than the real ones, or have other shapes.", "The remaining notes are on the crystal's structure and ground state.", "The magnetic order is undecided, since the lowest states are too close to rank with confidence.", "A distortion to a lower symmetry shifts atoms by up to 0.02 Å, which is averaged out in the structure that is given."], "on_the_method": {"known_error": "We have no test on magnets or on bands as narrow as its electrons' and holes', whose masses depend strongly on the functional, and whose real carriers often hop as small polarons."}}, "run_times": {"this_property": ["r²SCAN+rVV10 single point with band energies, 5 runs (53 atoms, 80 k-points, spin-polarised): from 87 s (bands at 32 k-points) to 4.8 min (bands at 320 k-points) on 16 vCPUs (AMD EPYC), summing to 17 min.", "BoltzTraP2, band interpolation and Boltzmann transport (53 atoms, 9 bands, 294 irreducible k-points): 4 s on 4 vCPUs (AMD EPYC).", "Together these used 4.6 vCPU-hours."]}}